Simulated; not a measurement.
{"formula": "C18H13F3INO2", "space_group": "P-1", "property": "Bader charges", "method": {"name": "r²SCAN+rVV10, with Bader's analysis of the density", "program": "our DFT code", "known_error": "In our tests on over 100 crystals, our DFT code's and VASP's mean charges of an element differed by 0.01 e in the median, and by about 0.3 e at most, in perchlorates, where our DFT code's match a calculation with all the electrons."}, "notes": ["Sites are numbered by element in the order of the structure's list, and are given only where an element's atoms differ by 0.05 e or more.", "A Bader charge is not an oxidation state: in a salt it's usually smaller, and in an alloy it also counts how the atoms share the space.", "Our own script averages the atoms' charges, and gives any maximum of the density on a bond between two like atoms of a non-metal or metalloid to those atoms.", "The values leave out spin–orbit coupling.", "The remaining notes are on the crystal's structure and ground state.", "In a crystal of molecules, the gap in r²SCAN+rVV10 was typically 35 to 45% narrower than by G₀W₀ in our tests."], "structure": {"cell": {"a": 8.631, "b": 9.253, "c": 10.961, "alpha": 105.46, "beta": 99.26, "gamma": 106}, "sites": [["C", "2i", 0.0057, 0.2303, 0.1428], ["C", "2i", 0.0635, 0.3603, 0.1003], ["C", "2i", 0.0792, 0.2366, 0.2681], ["C", "2i", 0.1368, 0.3191, 0.7495], ["C", "2i", 0.1389, 0.2032, 0.6429], ["C", "2i", 0.1711, 0.0359, 0.9087], ["C", "2i", 0.1953, 0.4927, 0.1807], ["C", "2i", 0.2103, 0.3721, 0.3486], ["C", "2i", 0.2712, 0.5004, 0.3063], ["C", "2i", 0.2803, 0.4545, 0.8156], ["C", "2i", 0.2845, 0.2184, 0.5964], ["C", "2i", 0.3772, 0.0142, 0.2985], ["C", "2i", 0.3951, 0.7098, 0.9776], ["C", "2i", 0.4071, 0.1311, 0.4336], ["C", "2i", 0.4263, 0.4699, 0.7763], ["C", "2i", 0.4247, 0.6338, 0.3841], ["C", "2i", 0.4307, 0.3522, 0.6656], ["C", "2i", 0.439, 0.7437, 0.503], ["H", "2i", -0.0045, 0.6453, 0.9967], ["H", "2i", 0.0242, 0.3131, 0.7823], ["H", "2i", 0.0271, 0.1018, 0.5903], ["H", "2i", 0.04, 0.1366, 0.3029], ["H", "2i", 0.0652, 0.0735, 0.8808], ["H", "2i", 0.2319, 0.0163, 0.8285], ["H", "2i", 0.2422, 0.5909, 0.1455], ["H", "2i", 0.2585, 0.127, 0.996], ["H", "2i", 0.2679, 0.3766, 0.4454], ["H", "2i", 0.348, 0.7861, 0.0445], ["H", "2i", 0.4324, 0.7657, 0.906], ["H", "2i", 0.4643, 0.4263, 0.1744], ["H", "2i", 0.5008, 0.6897, 0.0319], ["O", "2i", 0.1196, 0.8964, 0.9447], ["O", "2i", 0.2601, 0.5641, 0.9149], ["N", "2i", 0.2768, 0.1106, 0.4829], ["I", "2i", 0.2295, 0.7217, 0.5822], ["F", "2i", 0.2242, 0.9058, 0.2578], ["F", "2i", 0.3924, 0.0893, 0.2085], ["F", "2i", 0.485, 0.9327, 0.2921]], "relaxed_in": "r²SCAN+rVV10", "starting_structure": "a measured one from the Crystallography Open Database"}, "values": {"mean_charges_e": {"C": 0.26, "H": 0.06, "O": -1.16, "N": -1.27, "I": 0.17, "F": -0.69}, "charges_of_unlike_sites_e": {"C1": 0.53, "C2": 0.0, "C3": -0.04, "C4": -0.02, "C5": -0.02, "C6": 0.45, "C7": -0.03, "C8": -0.03, "C9": -0.01, "C10": 0.54, "C11": 0.54, "C12": 1.85, "C13": 0.45, "C14": 0.68, "C15": -0.02, "C16": 0.03, "C17": -0.01, "C18": -0.24, "H1": 0.06, "H2": 0.08, "H3": 0.1, "H4": 0.07, "H5": 0.05, "H6": 0.04, "H7": 0.06, "H8": 0.05, "H9": 0.06, "H10": 0.07, "H11": 0.05, "H12": 0.07, "H13": 0.04}, "mean_basin_volumes_Å3": {"C": 9.6, "H": 6.4, "O": 14.0, "N": 14.6, "I": 45.3, "F": 14.9}}, "ground_state": {"method": "r²SCAN+rVV10", "program": "our DFT code", "energy_above_hull_meV_per_atom": 296, "magnetic_order": "none"}, "notes_on_the_results": {"notes": ["The remaining notes are on the crystal's structure and ground state.", "Its volume ends 11% smaller and its cell's b ends 9% shorter than in the measured structure from which it began. The calculation leaves out thermal and zero-point expansion."]}, "run_times": {"this_property": ["Our DFT code, r²SCAN+rVV10 single point with Bader charges (76 atoms, 60 k-points): 41 s on 16 vCPUs (AMD EPYC)."]}}